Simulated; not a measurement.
{"formula": "Tl2YScS4", "space_group": "P2/m", "property": "electric field gradients and quadrupole couplings", "method": {"name": "r²SCAN+rVV10", "program": "dft", "known_error": "In our tests on 74 crystals, 83 quadrupole couplings of various elements lay typically 10% from the measured ones, and within 25% four times in five, though small ones can be far off."}, "notes": ["The gradients are for atoms at rest. Vzz is the tensor's principal value of largest size. A coupling is the size of eQVzz/h, for the isotope's tabulated quadrupole moment Q (Stone, IAEA, INDC(NDS)-0833, 2021). A site's number counts its element's sites in the structure's order.", "Spin–orbit coupling is left out, which can move the gradients at and beside Tl. In our tests it moved some heavy elements' by next to nothing, and Bi's in Bi₂Se₃ by over half.", "We haven't compared a gradient at Tl1 and Tl2 with measurement, so the known error doesn't cover it.", "The remaining notes are on the crystal's structure and ground state.", "Without spin–orbit coupling, a narrow gap in r²SCAN+rVV10 of a compound of Sb, Te, Hg or Tl can be too wide as well as too narrow.", "With spin–orbit coupling a gap in r²SCAN+rVV10 is usually too narrow, so it needn't be nearer the real one than the gap without."], "structure": {"cell": {"a": 6.728, "b": 3.885, "c": 7.773, "beta": 106.73}, "sites": [["Tl", "1a", 0, 0, 0], ["Tl", "1e", 0.5, 0.5, 0], ["Y", "1f", 0, 0.5, 0.5], ["Sc", "1g", 0.5, 0, 0.5], ["S", "2m", 0.2446, 0, 0.6976], ["S", "2n", 0.2806, 0.5, 0.3074]], "relaxed_in": "r²SCAN+rVV10", "starting_structure": "a calculated one from the Alexandria database"}, "values": {"sites": {"Tl1": {"Vzz_1e21_V_per_m2": -7.95, "asymmetry": 0.01}, "Tl2": {"Vzz_1e21_V_per_m2": -9.47, "asymmetry": 0.04}, "Y": {"Vzz_1e21_V_per_m2": 2.1, "asymmetry": 0.56}, "Sc": {"Vzz_1e21_V_per_m2": 0.62, "asymmetry": 0.22, "Vzz_axis": "at 89° to its shortest bond (to S)", "isotope": "45Sc", "quadrupole_coupling_size_MHz": 3.29, "highest_NQR_line_MHz": 0.701}, "S1": {"Vzz_1e21_V_per_m2": 1.81, "asymmetry": 0.79, "isotope": "33S", "quadrupole_coupling_size_MHz": 3.04, "highest_NQR_line_MHz": 1.67}, "S2": {"Vzz_1e21_V_per_m2": -1.68, "asymmetry": 0.37, "isotope": "33S", "quadrupole_coupling_size_MHz": 2.82, "highest_NQR_line_MHz": 1.44}}}, "ground_state": {"method": "r²SCAN+rVV10", "program": "dft", "energy_above_hull_meV_per_atom": 13, "magnetic_order": "none"}, "run_times": {"this_property": ["r²SCAN+rVV10 single point with electric field gradients (8 atoms, 200 k-points): 26 s on 4 vCPUs (AMD EPYC)."]}}